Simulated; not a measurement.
{"formula": "Sc4Ti2Si3N3", "space_group": "C2/c", "property": "band gap", "method": {"name": "HSE06, without phonons or spin–orbit coupling", "program": "dft", "known_error": "In our tests HSE06 closed several narrow gaps, of up to 0.3 eV, and an optical one of 0.75 eV. A zero can also be false where the real crystal has a lower symmetry."}, "notes": ["The calculation keeps the crystal's symmetry, so it could miss a gap that needs orbitals or charges to order, or atoms to pair."], "values": {"band_gap_eV": 0.0}, "structure": {"cell": {"a": 9.479, "b": 5.484, "c": 13.4, "beta": 103.69}, "sites": [["Sc", "8f", 0.1158, 0.0794, 0.0966], ["Sc", "8f", 0.2157, 0.0855, 0.4034], ["Ti", "8f", 0.0581, 0.4153, 0.92], ["Si", "4e", 0, 0.8489, 0.25], ["Si", "8f", 0.1331, 0.4512, 0.2493], ["N", "4c", 0.25, 0.25, 0], ["N", "8f", 0.0817, 0.2549, 0.4999]], "relaxed_in": "r²SCAN", "starting_structure": "a calculated one from the Open Quantum Materials Database"}, "ground_state": {"method": "r²SCAN", "program": "dft", "energy_above_hull_meV_per_atom": 132, "band_gap_eV": 0.0, "magnetic_order": "none"}, "run_times": {"this_property": ["HSE06 single point with band energies (24 atoms, 50 k-points, bands at 9 k-points): 88 s on 16 vCPUs (Intel Xeon).", "HSE06 single point (24 atoms, 50 k-points): 68 s on 16 vCPUs (Intel Xeon).", "Together these used 42 vCPU-minutes."]}}